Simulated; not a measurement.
{"material": "amorphous Ba₀.₈Ga₀.₂O₀.₉₄N₀.₁ on 4H-SiC", "family": "amorphous insulators on GaN and silicon carbide", "design": {"channel": "4H-SiC", "host": "Ba", "guest": "Ga", "share": 0.2, "nitrogen": 0.1}, "what": "one periodic stack of amorphous Ba₀.₈Ga₀.₂O₀.₉₄N₀.₁ and 4H-SiC(0001), with two interfaces", "formula": "Ba36Ga9C120H24N5O54Si120", "method": "Quenched from the melt with the learned potential PET-MAD, and partly relaxed in r²SCAN with the channel's inner planes held. The barriers use this stack's line-up, HSE06 edges for the channel, and dielectric-dependent PBE0 edges for the vibrating glass. The channel is two mirrored halves, whose backs are capped with hydrogen and face each other across a gap.", "check_against_measurements": {"summary": "Barriers for holes were compared with 18 photoemission values from three groups, mostly of simple oxides on GaN. A change of insulator within one group's values was 0.63 eV off, against 1.03 eV for predicting no change, but among the metal oxides alone it was hardly better than predicting no change. Barriers for electrons failed the same check (1.6 eV off, no better than no change), and oxynitrides, the interface's own dipole and the other properties are unchecked.", "properties": {"barrier for holes": {"bar": "missed, with an error in a change of 0.63 eV, where 0.5 was allowed and predicting no change gives 1.03", "least_change_taken_as_resolved": "0.65 eV"}}, "failed": {"barrier for electrons": "an error in a change of 1.63 eV, against a bar of 0.50 and 1.60 for predicting no change"}}, "known_limit": "Against 12 measured cases on GaN and SiC, ten of this method's conduction edges were within about 0.8 eV, as often high as low. MgO's was about 3 eV too low, and that of an oxide of Al and Ti 1.5 eV too high. So a change in the barrier for electrons between insulators was no better than predicting none.", "caveats": ["By our own rule, a cell is partly crystallised if its cations' strongest Bragg peak is over half a perfect crystal's. Glassy ones have 0.15 to 0.4 of it, and some lie between.", "The hybrid's gaps of these glasses can miss those of real films by about 2 eV either way. Silica's is 9.9 eV against a measured 8.9 (Afanas'ev and Stesmans, 2000), and MgO's barriers on GaN are 2.3 eV for holes and 0.1 for electrons, against a measured 1.2 and 2.8 (Supardan and colleagues, 2019)."], "quench_ps": 13.8, "partly_crystallised": false, "strongest_bragg_peak_of_the_cations": 0.386, "barriers_ev": {"electrons": -0.338, "holes": 0.147}, "r2scan_gap_at_one_k_point_ev": 1.131, "largest_force_left_ev_angstrom": 0.284, "structure_from_learned_potential": {"lattice_angstrom": [[9.228, 5.328, 0.0], [-9.228, 5.328, 0.0], [0.0, 0.0, 52.948]], "sites_fractional": [["Si", 0.0237, 0.4983, 0.5148], ["Si", 0.1684, 0.8297, 0.5179], ["Si", 0.9961, 0.011, 0.5208], ["Si", 0.1679, 0.3552, 0.5147], ["Si", 0.3121, 0.6452, 0.5157], ["Si", 0.3221, 0.1589, 0.5194], ["Si", 0.4971, 0.4989, 0.5191], ["Si", 0.6611, 0.8298, 0.5206], ["Si", 0.4972, 0.9999, 0.52], ["Si", 0.6705, 0.3341, 0.5101], ["Si", 0.8368, 0.6656, 0.5236], ["Si", 0.8368, 0.176, 0.5179], ["C", 0.1661, 0.6703, 0.5025], ["C", 0.3325, 0.0003, 0.5063], ["C", 0.1649, 0.1755, 0.5073], ["C", 0.3417, 0.5013, 0.503], ["C", 0.4904, 0.8265, 0.5084], ["C", 0.4987, 0.3308, 0.5074], ["C", 0.6682, 0.6643, 0.5081], ["C", 0.8271, 0.0009, 0.5074], ["C", 0.6645, 0.1635, 0.5056], ["C", 0.8439, 0.5011, 0.5081], ["C", 0.0003, 0.8385, 0.5088], ["C", 0.9966, 0.3284, 0.5021], ["Si", 0.1669, 0.6678, 0.4684], ["Si", 0.3329, 0.9997, 0.4706], ["Si", 0.1657, 0.1677, 0.4707], ["Si", 0.3356, 0.5007, 0.4687], ["Si", 0.4977, 0.8316, 0.4712], ["Si", 0.4986, 0.3326, 0.47], ["Si", 0.6676, 0.6672, 0.4716], ["Si", 0.8324, 0.9997, 0.4711], ["Si", 0.666, 0.1649, 0.4695], ["Si", 0.8362, 0.5016, 0.4701], ["Si", 0.9991, 0.8346, 0.4718], ["Si", 0.9992, 0.3319, 0.4681], ["C", 0.1667, 0.5, 0.4582], ["C", 0.3333, 0.8333, 0.4582], ["C", 0.1667, 1.0, 0.4582], ["C", 0.3333, 0.3333, 0.4582], ["C", 0.5, 0.6667, 0.4582], ["C", 0.5, 0.1667, 0.4582], ["C", 0.6667, 0.5, 0.4582], ["C", 0.8333, 0.8333, 0.4582], ["C", 0.6667, 1.0, 0.4582], ["C", 0.8333, 0.3333, 0.4582], ["C", 0.0, 0.6667, 0.4582], ["C", 0.0, 0.1667, 0.4582], ["Si", 0.1667, 0.5, 0.4225], ["Si", 0.3333, 0.8333, 0.4225], ["Si", 0.1667, 1.0, 0.4225], ["Si", 0.3333, 0.3333, 0.4225], ["Si", 0.5, 0.6667, 0.4225], ["Si", 0.5, 0.1667, 0.4225], ["Si", 0.6667, 0.5, 0.4225], ["Si", 0.8333, 0.8333, 0.4225], ["Si", 0.6667, 1.0, 0.4225], ["Si", 0.8333, 0.3333, 0.4225], ["Si", 0.0, 0.6667, 0.4225], ["Si", 0.0, 0.1667, 0.4225], ["C", 0.1667, 0.6667, 0.4106], ["C", 0.3333, 0.0, 0.4106], ["C", 0.1667, 0.1667, 0.4106], ["C", 0.3333, 0.5, 0.4106], ["C", 0.5, 0.8333, 0.4106], ["C", 0.5, 0.3333, 0.4106], ["C", 0.6667, 0.6667, 0.4106], ["C", 0.8333, 0.0, 0.4106], ["C", 0.6667, 0.1667, 0.4106], ["C", 0.8333, 0.5, 0.4106], ["C", 0.0, 0.8333, 0.4106], ["C", 0.0, 0.3333, 0.4106], ["Si", 0.1667, 0.6667, 0.3749], ["Si", 0.3333, 0.0, 0.3749], ["Si", 0.1667, 0.1667, 0.3749], ["Si", 0.3333, 0.5, 0.3749], ["Si", 0.5, 0.8333, 0.3749], ["Si", 0.5, 0.3333, 0.3749], ["Si", 0.6667, 0.6667, 0.3749], ["Si", 0.8333, 0.0, 0.3749], ["Si", 0.6667, 0.1667, 0.3749], ["Si", 0.8333, 0.5, 0.3749], ["Si", 0.0, 0.8333, 0.3749], ["Si", 0.0, 0.3333, 0.3749], ["C", 1.0, 0.5, 0.3631], ["C", 0.1667, 0.8333, 0.3631], ["C", 0.0, 0.0, 0.3631], ["C", 0.1667, 0.3333, 0.3631], ["C", 0.3333, 0.6667, 0.3631], ["C", 0.3333, 0.1667, 0.3631], ["C", 0.5, 0.5, 0.3631], ["C", 0.6667, 0.8333, 0.3631], ["C", 0.5, 1.0, 0.3631], ["C", 0.6667, 0.3333, 0.3631], ["C", 0.8333, 0.6667, 0.3631], ["C", 0.8333, 0.1667, 0.3631], ["Si", 1.0, 0.5, 0.3274], ["Si", 0.1667, 0.8333, 0.3274], ["Si", 0.0, 0.0, 0.3274], ["Si", 0.1667, 0.3333, 0.3274], ["Si", 0.3333, 0.6667, 0.3274], ["Si", 0.3333, 0.1667, 0.3274], ["Si", 0.5, 0.5, 0.3274], ["Si", 0.6667, 0.8333, 0.3274], ["Si", 0.5, 1.0, 0.3274], ["Si", 0.6667, 0.3333, 0.3274], ["Si", 0.8333, 0.6667, 0.3274], ["Si", 0.8333, 0.1667, 0.3274], ["C", 0.1667, 0.6667, 0.3154], ["C", 0.3333, 0.0, 0.3154], ["C", 0.1667, 0.1667, 0.3154], ["C", 0.3333, 0.5, 0.3154], ["C", 0.5, 0.8333, 0.3154], ["C", 0.5, 0.3333, 0.3154], ["C", 0.6667, 0.6667, 0.3154], ["C", 0.8333, 0.0, 0.3154], ["C", 0.6667, 0.1667, 0.3154], ["C", 0.8333, 0.5, 0.3154], ["C", 0.0, 0.8333, 0.3154], ["C", 0.0, 0.3333, 0.3154], ["H", 0.1667, 0.6667, 0.2952], ["H", 0.3333, 0.0, 0.2952], ["H", 0.1667, 0.1667, 0.2952], ["H", 0.3333, 0.5, 0.2952], ["H", 0.5, 0.8333, 0.2952], ["H", 0.5, 0.3333, 0.2952], ["H", 0.6667, 0.6667, 0.2952], ["H", 0.8333, 0.0, 0.2952], ["H", 0.6667, 0.1667, 0.2952], ["H", 0.8333, 0.5, 0.2952], ["H", 0.0, 0.8333, 0.2952], ["H", 0.0, 0.3333, 0.2952], ["Si", 0.0041, 0.5022, 0.9976], ["Si", 0.1676, 0.8346, 0.9981], ["Si", 0.0044, 0.0002, 0.9988], ["Si", 0.1653, 0.3309, 0.9977], ["Si", 0.3381, 0.6736, 0.9987], ["Si", 0.3401, 0.1721, 0.999], ["Si", 0.496, 0.5009, 0.9991], ["Si", 0.6696, 0.8354, 0.008], ["Si", 0.5004, 0.0048, 0.0066], ["Si", 0.6683, 0.3416, 0.9989], ["Si", 0.8367, 0.6707, 0.9997], ["Si", 0.8303, 0.1638, 0.9988], ["C", 0.1695, 0.669, 0.0109], ["C", 0.3329, 0.0009, 0.0121], ["C", 0.1692, 0.1672, 0.0112], ["C", 0.332, 0.5023, 0.0109], ["C", 0.5037, 0.8385, 0.0131], ["C", 0.5033, 0.3394, 0.0119], ["C", 0.6658, 0.6663, 0.012], ["C", 0.8367, 0.0021, 0.0122], ["C", 0.6678, 0.1725, 0.0113], ["C", 0.8367, 0.5034, 0.0112], ["C", 0.0015, 0.8345, 0.0117], ["C", 0.9978, 0.3313, 0.0105], ["Si", 0.1661, 0.666, 0.0467], ["Si", 0.3323, 0.0, 0.048], ["Si", 0.1674, 0.1671, 0.0468], ["Si", 0.3318, 0.4992, 0.0467], ["Si", 0.4994, 0.8334, 0.0492], ["Si", 0.5002, 0.3348, 0.0472], ["Si", 0.6666, 0.6654, 0.0483], ["Si", 0.8356, 0.0015, 0.0483], ["Si", 0.6676, 0.1692, 0.0479], ["Si", 0.8347, 0.501, 0.0469], ["Si", 0.0007, 0.8332, 0.0471], ["Si", 0.0002, 0.3335, 0.0465], ["C", 0.1667, 0.5, 0.0593], ["C", 0.3333, 0.8333, 0.0593], ["C", 0.1667, 1.0, 0.0593], ["C", 0.3333, 0.3333, 0.0593], ["C", 0.5, 0.6667, 0.0593], ["C", 0.5, 0.1667, 0.0593], ["C", 0.6667, 0.5, 0.0593], ["C", 0.8333, 0.8333, 0.0593], ["C", 0.6667, 1.0, 0.0593], ["C", 0.8333, 0.3333, 0.0593], ["C", 0.0, 0.6667, 0.0593], ["C", 0.0, 0.1667, 0.0593], ["Si", 0.1667, 0.5, 0.0951], ["Si", 0.3333, 0.8333, 0.0951], ["Si", 0.1667, 1.0, 0.0951], ["Si", 0.3333, 0.3333, 0.0951], ["Si", 0.5, 0.6667, 0.0951], ["Si", 0.5, 0.1667, 0.0951], ["Si", 0.6667, 0.5, 0.0951], ["Si", 0.8333, 0.8333, 0.0951], ["Si", 0.6667, 1.0, 0.0951], ["Si", 0.8333, 0.3333, 0.0951], ["Si", 0.0, 0.6667, 0.0951], ["Si", 0.0, 0.1667, 0.0951], ["C", 0.1667, 0.6667, 0.107], ["C", 0.3333, 0.0, 0.107], ["C", 0.1667, 0.1667, 0.107], ["C", 0.3333, 0.5, 0.107], ["C", 0.5, 0.8333, 0.107], ["C", 0.5, 0.3333, 0.107], ["C", 0.6667, 0.6667, 0.107], ["C", 0.8333, 0.0, 0.107], ["C", 0.6667, 0.1667, 0.107], ["C", 0.8333, 0.5, 0.107], ["C", 0.0, 0.8333, 0.107], ["C", 0.0, 0.3333, 0.107], ["Si", 0.1667, 0.6667, 0.1427], ["Si", 0.3333, 0.0, 0.1427], ["Si", 0.1667, 0.1667, 0.1427], ["Si", 0.3333, 0.5, 0.1427], ["Si", 0.5, 0.8333, 0.1427], ["Si", 0.5, 0.3333, 0.1427], ["Si", 0.6667, 0.6667, 0.1427], ["Si", 0.8333, 0.0, 0.1427], ["Si", 0.6667, 0.1667, 0.1427], ["Si", 0.8333, 0.5, 0.1427], ["Si", 0.0, 0.8333, 0.1427], ["Si", 0.0, 0.3333, 0.1427], ["C", 1.0, 0.5, 0.1544], ["C", 0.1667, 0.8333, 0.1544], ["C", 0.0, 0.0, 0.1544], ["C", 0.1667, 0.3333, 0.1544], ["C", 0.3333, 0.6667, 0.1544], ["C", 0.3333, 0.1667, 0.1544], ["C", 0.5, 0.5, 0.1544], ["C", 0.6667, 0.8333, 0.1544], ["C", 0.5, 1.0, 0.1544], ["C", 0.6667, 0.3333, 0.1544], ["C", 0.8333, 0.6667, 0.1544], ["C", 0.8333, 0.1667, 0.1544], ["Si", 1.0, 0.5, 0.1902], ["Si", 0.1667, 0.8333, 0.1902], ["Si", 0.0, 0.0, 0.1902], ["Si", 0.1667, 0.3333, 0.1902], ["Si", 0.3333, 0.6667, 0.1902], ["Si", 0.3333, 0.1667, 0.1902], ["Si", 0.5, 0.5, 0.1902], ["Si", 0.6667, 0.8333, 0.1902], ["Si", 0.5, 1.0, 0.1902], ["Si", 0.6667, 0.3333, 0.1902], ["Si", 0.8333, 0.6667, 0.1902], ["Si", 0.8333, 0.1667, 0.1902], ["C", 0.1667, 0.6667, 0.2021], ["C", 0.3333, 0.0, 0.2021], ["C", 0.1667, 0.1667, 0.2021], ["C", 0.3333, 0.5, 0.2021], ["C", 0.5, 0.8333, 0.2021], ["C", 0.5, 0.3333, 0.2021], ["C", 0.6667, 0.6667, 0.2021], ["C", 0.8333, 0.0, 0.2021], ["C", 0.6667, 0.1667, 0.2021], ["C", 0.8333, 0.5, 0.2021], ["C", 0.0, 0.8333, 0.2021], ["C", 0.0, 0.3333, 0.2021], ["H", 0.1667, 0.6667, 0.2223], ["H", 0.3333, 0.0, 0.2223], ["H", 0.1667, 0.1667, 0.2223], ["H", 0.3333, 0.5, 0.2223], ["H", 0.5, 0.8333, 0.2223], ["H", 0.5, 0.3333, 0.2223], ["H", 0.6667, 0.6667, 0.2223], ["H", 0.8333, 0.0, 0.2223], ["H", 0.6667, 0.1667, 0.2223], ["H", 0.8333, 0.5, 0.2223], ["H", 0.0, 0.8333, 0.2223], ["H", 0.0, 0.3333, 0.2223], ["N", 0.5203, 0.3728, 0.846], ["Ba", 0.7592, 0.0531, 0.584], ["O", 0.1881, 0.8232, 0.8923], ["O", 0.6745, 0.3539, 0.968], ["Ba", 0.2048, 0.2926, 0.5753], ["O", 0.5408, 0.222, 0.7941], ["O", 0.5093, 0.1034, 0.6695], ["O", 0.7473, 0.9782, 0.7655], ["O", 0.5147, 0.0206, 0.5503], ["O", 0.703, 0.5485, 0.9203], ["N", 0.8397, 0.6458, 0.555], ["N", 0.1522, 0.1466, 0.8454], ["O", 0.2361, 0.8585, 0.6088], ["Ga", 0.1596, 0.6414, 0.8801], ["Ba", 0.6977, 0.3061, 0.6378], ["Ga", 0.0131, 0.5293, 0.7552], ["O", 0.5703, 0.227, 0.7248], ["O", 0.062, 0.5033, 0.905], ["Ba", 0.327, 0.0339, 0.76], ["N", 0.1676, 0.4972, 0.538], ["O", 0.3028, 0.1448, 0.5498], ["Ba", 0.2832, 0.5332, 0.7022], ["O", 0.4601, 0.4753, 0.5492], ["O", 0.9971, 0.0411, 0.5511], ["Ba", 0.4458, 0.4111, 0.7978], ["O", 0.7222, 0.0766, 0.7037], ["Ba", 0.4391, 0.7602, 0.7565], ["Ga", 0.3494, 0.2069, 0.8475], ["O", 0.3403, 0.0229, 0.8408], ["O", 0.1652, 0.3257, 0.9674], ["O", 0.0488, 0.6067, 0.8506], ["Ba", 0.0621, 0.2747, 0.8796], ["Ga", 0.5404, 0.0722, 0.7032], ["Ba", 0.9082, 0.7341, 0.7684], ["Ba", 0.1253, 0.7984, 0.7094], ["O", 0.0526, 0.4031, 0.7357], ["O", 0.7483, 0.2892, 0.5949], ["Ba", 0.3653, 0.4669, 0.6387], ["Ga", 0.8699, 0.7258, 0.6647], ["Ba", 0.3026, 0.0734, 0.6369], ["O", 0.884, 0.104, 0.912], ["O", 0.9019, 0.5663, 0.7303], ["O", 0.0538, 0.8753, 0.6647], ["Ba", 0.7797, 0.3834, 0.8298], ["Ba", 0.0138, 0.1523, 0.7539], ["O", 0.5079, 0.5121, 0.9683], ["Ba", 0.0663, 0.8836, 0.5765], ["Ba", 0.7207, 0.2227, 0.7623], ["O", 0.718, 0.7427, 0.6727], ["Ba", 0.6733, 0.8896, 0.8098], ["O", 0.1635, 0.7282, 0.7596], ["Ga", 0.0157, 0.2845, 0.6312], ["O", 0.008, 0.5037, 0.967], ["O", 0.8597, 0.2302, 0.5469], ["Ba", 0.5528, 0.2768, 0.5697], ["O", 0.027, 0.9425, 0.7328], ["O", 0.3789, 0.7129, 0.9698], ["Ba", 0.845, 0.3069, 0.9343], ["O", 0.1836, 0.7995, 0.5473], ["Ba", 0.87, 0.3595, 0.6983], ["O", 0.3622, 0.1749, 0.9696], ["O", 0.8272, 0.1395, 0.6332], ["Ba", 0.7692, 0.9143, 0.9433], ["Ba", 0.5964, 0.8948, 0.6522], ["O", 0.3488, 0.6812, 0.8736], ["O", 0.2016, 0.1724, 0.785], ["O", 0.0531, 0.3711, 0.6639], ["Ga", 0.6606, 0.5067, 0.9528], ["O", 0.7964, 0.1303, 0.9693], ["Ba", 0.0512, 0.8525, 0.8567], ["O", 0.95, 0.8983, 0.8093], ["O", 0.397, 0.9147, 0.7206], ["O", 0.8531, 0.5494, 0.6646], ["O", 0.9882, 0.9932, 0.9687], ["O", 0.4238, 0.9168, 0.7943], ["Ba", 0.1986, 0.1411, 0.9371], ["O", 0.1139, 0.4404, 0.6085], ["Ba", 0.6368, 0.6412, 0.583], ["Ba", 0.0194, 0.699, 0.9343], ["O", 0.4509, 0.6447, 0.7991], ["O", 0.5216, 0.6122, 0.728], ["O", 0.8194, 0.6696, 0.969], ["Ga", 0.1026, 0.0794, 0.8132], ["O", 0.2836, 0.3474, 0.9043], ["Ba", 0.4592, 0.9468, 0.8762], ["O", 0.6509, 0.8272, 0.551], ["O", 0.6439, 0.0898, 0.8356], ["O", 0.3221, 0.3371, 0.6819], ["N", 0.9202, 0.4722, 0.7871], ["Ba", 0.0644, 0.1346, 0.6762], ["O", 0.1705, 0.8477, 0.9684], ["O", 0.3449, 0.6807, 0.6638], ["O", 0.4714, 0.3317, 0.6115], ["Ba", 0.9567, 0.478, 0.5734], ["Ba", 0.5105, 0.5185, 0.8842], ["Ba", 0.5725, 0.4409, 0.7028], ["O", 0.1344, 0.198, 0.6282], ["Ba", 0.3724, 0.7852, 0.5775], ["O", 0.5645, 0.7973, 0.6078], ["Ba", 0.7388, 0.8583, 0.7181], ["Ba", 0.1357, 0.6488, 0.6414], ["Ga", 0.489, 0.0691, 0.8163], ["Ba", 0.2733, 0.5313, 0.9364], ["Ba", 0.2128, 0.6554, 0.8102]]}, "structure_after_r2scan": {"lattice_angstrom": [[9.228, 5.328, 0.0], [-9.228, 5.328, 0.0], [0.0, 0.0, 52.948]], "sites_fractional": [["Si", 0.0227, 0.4988, 0.5149], ["Si", 0.1704, 0.8303, 0.5175], ["Si", 0.9971, 0.0103, 0.5207], ["Si", 0.1677, 0.3552, 0.5147], ["Si", 0.3121, 0.6456, 0.5152], ["Si", 0.3246, 0.1589, 0.519], ["Si", 0.4969, 0.4987, 0.5188], ["Si", 0.6629, 0.8312, 0.5204], ["Si", 0.4984, 0.0008, 0.5197], ["Si", 0.6705, 0.3343, 0.5104], ["Si", 0.8366, 0.6634, 0.5231], ["Si", 0.8372, 0.1774, 0.5181], ["C", 0.1658, 0.6702, 0.5023], ["C", 0.3337, 0.0002, 0.506], ["C", 0.1658, 0.1751, 0.5074], ["C", 0.3417, 0.501, 0.503], ["C", 0.4918, 0.8272, 0.5084], ["C", 0.4988, 0.3311, 0.507], ["C", 0.6685, 0.665, 0.5081], ["C", 0.8286, 0.0021, 0.5074], ["C", 0.6652, 0.1645, 0.5054], ["C", 0.8429, 0.5009, 0.5076], ["C", 0.001, 0.8377, 0.5089], ["C", 0.9964, 0.3285, 0.5022], ["Si", 0.1667, 0.6677, 0.4684], ["Si", 0.3331, 0.9996, 0.4706], ["Si", 0.1658, 0.1681, 0.4709], ["Si", 0.3357, 0.5007, 0.4687], ["Si", 0.4973, 0.8311, 0.4712], ["Si", 0.4988, 0.3326, 0.47], ["Si", 0.6676, 0.6671, 0.4716], ["Si", 0.8327, 0.0001, 0.4713], ["Si", 0.666, 0.165, 0.4696], ["Si", 0.8362, 0.5012, 0.47], ["Si", 0.9994, 0.8347, 0.4719], ["Si", 0.9992, 0.3318, 0.4683], ["C", 0.1667, 0.5, 0.4582], ["C", 0.3333, 0.8333, 0.4582], ["C", 0.1667, 1.0, 0.4582], ["C", 0.3333, 0.3333, 0.4582], ["C", 0.5, 0.6667, 0.4582], ["C", 0.5, 0.1667, 0.4582], ["C", 0.6667, 0.5, 0.4582], ["C", 0.8333, 0.8333, 0.4582], ["C", 0.6667, 1.0, 0.4582], ["C", 0.8333, 0.3333, 0.4582], ["C", 0.0, 0.6667, 0.4582], ["C", 0.0, 0.1667, 0.4582], ["Si", 0.1667, 0.5, 0.4225], ["Si", 0.3333, 0.8333, 0.4225], ["Si", 0.1667, 1.0, 0.4225], ["Si", 0.3333, 0.3333, 0.4225], ["Si", 0.5, 0.6667, 0.4225], ["Si", 0.5, 0.1667, 0.4225], ["Si", 0.6667, 0.5, 0.4225], ["Si", 0.8333, 0.8333, 0.4225], ["Si", 0.6667, 1.0, 0.4225], ["Si", 0.8333, 0.3333, 0.4225], ["Si", 0.0, 0.6667, 0.4225], ["Si", 0.0, 0.1667, 0.4225], ["C", 0.1667, 0.6667, 0.4106], ["C", 0.3333, 0.0, 0.4106], ["C", 0.1667, 0.1667, 0.4106], ["C", 0.3333, 0.5, 0.4106], ["C", 0.5, 0.8333, 0.4106], ["C", 0.5, 0.3333, 0.4106], ["C", 0.6667, 0.6667, 0.4106], ["C", 0.8333, 0.0, 0.4106], ["C", 0.6667, 0.1667, 0.4106], ["C", 0.8333, 0.5, 0.4106], ["C", 0.0, 0.8333, 0.4106], ["C", 0.0, 0.3333, 0.4106], ["Si", 0.1667, 0.6667, 0.3749], ["Si", 0.3333, 0.0, 0.3749], ["Si", 0.1667, 0.1667, 0.3749], ["Si", 0.3333, 0.5, 0.3749], ["Si", 0.5, 0.8333, 0.3749], ["Si", 0.5, 0.3333, 0.3749], ["Si", 0.6667, 0.6667, 0.3749], ["Si", 0.8333, 0.0, 0.3749], ["Si", 0.6667, 0.1667, 0.3749], ["Si", 0.8333, 0.5, 0.3749], ["Si", 0.0, 0.8333, 0.3749], ["Si", 0.0, 0.3333, 0.3749], ["C", 1.0, 0.5, 0.3631], ["C", 0.1667, 0.8333, 0.3631], ["C", 0.0, 0.0, 0.3631], ["C", 0.1667, 0.3333, 0.3631], ["C", 0.3333, 0.6667, 0.3631], ["C", 0.3333, 0.1667, 0.3631], ["C", 0.5, 0.5, 0.3631], ["C", 0.6667, 0.8333, 0.3631], ["C", 0.5, 1.0, 0.3631], ["C", 0.6667, 0.3333, 0.3631], ["C", 0.8333, 0.6667, 0.3631], ["C", 0.8333, 0.1667, 0.3631], ["Si", 1.0, 0.5, 0.3274], ["Si", 0.1667, 0.8333, 0.3274], ["Si", 0.0, 0.0, 0.3274], ["Si", 0.1667, 0.3333, 0.3274], ["Si", 0.3333, 0.6667, 0.3274], ["Si", 0.3333, 0.1667, 0.3274], ["Si", 0.5, 0.5, 0.3274], ["Si", 0.6667, 0.8333, 0.3274], ["Si", 0.5, 1.0, 0.3274], ["Si", 0.6667, 0.3333, 0.3274], ["Si", 0.8333, 0.6667, 0.3274], ["Si", 0.8333, 0.1667, 0.3274], ["C", 0.1667, 0.6667, 0.3154], ["C", 0.3333, 0.0, 0.3154], ["C", 0.1667, 0.1667, 0.3154], ["C", 0.3333, 0.5, 0.3154], ["C", 0.5, 0.8333, 0.3154], ["C", 0.5, 0.3333, 0.3154], ["C", 0.6667, 0.6667, 0.3154], ["C", 0.8333, 0.0, 0.3154], ["C", 0.6667, 0.1667, 0.3154], ["C", 0.8333, 0.5, 0.3154], ["C", 0.0, 0.8333, 0.3154], ["C", 0.0, 0.3333, 0.3154], ["H", 0.1667, 0.6667, 0.2952], ["H", 0.3333, 0.0, 0.2952], ["H", 0.1667, 0.1667, 0.2952], ["H", 0.3333, 0.5, 0.2952], ["H", 0.5, 0.8333, 0.2952], ["H", 0.5, 0.3333, 0.2952], ["H", 0.6667, 0.6667, 0.2952], ["H", 0.8333, 0.0, 0.2952], ["H", 0.6667, 0.1667, 0.2952], ["H", 0.8333, 0.5, 0.2952], ["H", 0.0, 0.8333, 0.2952], ["H", 0.0, 0.3333, 0.2952], ["Si", 0.0022, 0.499, 0.9976], ["Si", 0.1661, 0.8338, 0.9981], ["Si", 0.9986, 0.9961, 0.9987], ["Si", 0.1631, 0.3262, 0.9979], ["Si", 0.337, 0.6717, 0.9982], ["Si", 0.34, 0.1702, 0.9993], ["Si", 0.4949, 0.4989, 0.9992], ["Si", 0.6681, 0.8336, 0.0082], ["Si", 0.4993, 0.0032, 0.0066], ["Si", 0.6667, 0.3384, 0.9997], ["Si", 0.8351, 0.6676, 0.9997], ["Si", 0.8284, 0.1632, 0.9988], ["C", 0.1683, 0.6677, 0.0105], ["C", 0.3318, 0.999, 0.0122], ["C", 0.167, 0.1631, 0.0111], ["C", 0.3303, 0.5001, 0.0106], ["C", 0.5015, 0.8362, 0.0129], ["C", 0.5018, 0.3377, 0.0122], ["C", 0.665, 0.6648, 0.012], ["C", 0.8345, 0.0013, 0.0123], ["C", 0.6664, 0.1704, 0.0118], ["C", 0.8359, 0.5014, 0.0114], ["C", 0.9996, 0.8324, 0.0116], ["C", 0.9972, 0.3297, 0.0105], ["Si", 0.1659, 0.6657, 0.0464], ["Si", 0.3321, 0.9997, 0.048], ["Si", 0.167, 0.166, 0.0467], ["Si", 0.3313, 0.4987, 0.0465], ["Si", 0.499, 0.8331, 0.0492], ["Si", 0.4998, 0.3345, 0.0473], ["Si", 0.6666, 0.6653, 0.0482], ["Si", 0.8351, 0.0012, 0.0483], ["Si", 0.6672, 0.1687, 0.048], ["Si", 0.8347, 0.5008, 0.0469], ["Si", 0.0005, 0.8327, 0.047], ["Si", 0.9998, 0.333, 0.0464], ["C", 0.1667, 0.5, 0.0593], ["C", 0.3333, 0.8333, 0.0593], ["C", 0.1667, 1.0, 0.0593], ["C", 0.3333, 0.3333, 0.0593], ["C", 0.5, 0.6667, 0.0593], ["C", 0.5, 0.1667, 0.0593], ["C", 0.6667, 0.5, 0.0593], ["C", 0.8333, 0.8333, 0.0593], ["C", 0.6667, 1.0, 0.0593], ["C", 0.8333, 0.3333, 0.0593], ["C", 0.0, 0.6667, 0.0593], ["C", 0.0, 0.1667, 0.0593], ["Si", 0.1667, 0.5, 0.0951], ["Si", 0.3333, 0.8333, 0.0951], ["Si", 0.1667, 1.0, 0.0951], ["Si", 0.3333, 0.3333, 0.0951], ["Si", 0.5, 0.6667, 0.0951], ["Si", 0.5, 0.1667, 0.0951], ["Si", 0.6667, 0.5, 0.0951], ["Si", 0.8333, 0.8333, 0.0951], ["Si", 0.6667, 1.0, 0.0951], ["Si", 0.8333, 0.3333, 0.0951], ["Si", 0.0, 0.6667, 0.0951], ["Si", 0.0, 0.1667, 0.0951], ["C", 0.1667, 0.6667, 0.107], ["C", 0.3333, 0.0, 0.107], ["C", 0.1667, 0.1667, 0.107], ["C", 0.3333, 0.5, 0.107], ["C", 0.5, 0.8333, 0.107], ["C", 0.5, 0.3333, 0.107], ["C", 0.6667, 0.6667, 0.107], ["C", 0.8333, 0.0, 0.107], ["C", 0.6667, 0.1667, 0.107], ["C", 0.8333, 0.5, 0.107], ["C", 0.0, 0.8333, 0.107], ["C", 0.0, 0.3333, 0.107], ["Si", 0.1667, 0.6667, 0.1427], ["Si", 0.3333, 0.0, 0.1427], ["Si", 0.1667, 0.1667, 0.1427], ["Si", 0.3333, 0.5, 0.1427], ["Si", 0.5, 0.8333, 0.1427], ["Si", 0.5, 0.3333, 0.1427], ["Si", 0.6667, 0.6667, 0.1427], ["Si", 0.8333, 0.0, 0.1427], ["Si", 0.6667, 0.1667, 0.1427], ["Si", 0.8333, 0.5, 0.1427], ["Si", 0.0, 0.8333, 0.1427], ["Si", 0.0, 0.3333, 0.1427], ["C", 1.0, 0.5, 0.1544], ["C", 0.1667, 0.8333, 0.1544], ["C", 0.0, 0.0, 0.1544], ["C", 0.1667, 0.3333, 0.1544], ["C", 0.3333, 0.6667, 0.1544], ["C", 0.3333, 0.1667, 0.1544], ["C", 0.5, 0.5, 0.1544], ["C", 0.6667, 0.8333, 0.1544], ["C", 0.5, 1.0, 0.1544], ["C", 0.6667, 0.3333, 0.1544], ["C", 0.8333, 0.6667, 0.1544], ["C", 0.8333, 0.1667, 0.1544], ["Si", 1.0, 0.5, 0.1902], ["Si", 0.1667, 0.8333, 0.1902], ["Si", 0.0, 0.0, 0.1902], ["Si", 0.1667, 0.3333, 0.1902], ["Si", 0.3333, 0.6667, 0.1902], ["Si", 0.3333, 0.1667, 0.1902], ["Si", 0.5, 0.5, 0.1902], ["Si", 0.6667, 0.8333, 0.1902], ["Si", 0.5, 1.0, 0.1902], ["Si", 0.6667, 0.3333, 0.1902], ["Si", 0.8333, 0.6667, 0.1902], ["Si", 0.8333, 0.1667, 0.1902], ["C", 0.1667, 0.6667, 0.2021], ["C", 0.3333, 0.0, 0.2021], ["C", 0.1667, 0.1667, 0.2021], ["C", 0.3333, 0.5, 0.2021], ["C", 0.5, 0.8333, 0.2021], ["C", 0.5, 0.3333, 0.2021], ["C", 0.6667, 0.6667, 0.2021], ["C", 0.8333, 0.0, 0.2021], ["C", 0.6667, 0.1667, 0.2021], ["C", 0.8333, 0.5, 0.2021], ["C", 0.0, 0.8333, 0.2021], ["C", 0.0, 0.3333, 0.2021], ["H", 0.1667, 0.6667, 0.2223], ["H", 0.3333, 0.0, 0.2223], ["H", 0.1667, 0.1667, 0.2223], ["H", 0.3333, 0.5, 0.2223], ["H", 0.5, 0.8333, 0.2223], ["H", 0.5, 0.3333, 0.2223], ["H", 0.6667, 0.6667, 0.2223], ["H", 0.8333, 0.0, 0.2223], ["H", 0.6667, 0.1667, 0.2223], ["H", 0.8333, 0.5, 0.2223], ["H", 0.0, 0.8333, 0.2223], ["H", 0.0, 0.3333, 0.2223], ["N", 0.4973, 0.3103, 0.851], ["Ba", 0.776, 0.0635, 0.5849], ["O", 0.1849, 0.7903, 0.8935], ["O", 0.6718, 0.3468, 0.9689], ["Ba", 0.2136, 0.279, 0.5752], ["O", 0.5184, 0.1884, 0.7966], ["O", 0.4861, 0.0575, 0.6707], ["O", 0.7662, 0.958, 0.7665], ["O", 0.5173, 0.0217, 0.5501], ["O", 0.6951, 0.5154, 0.9207], ["N", 0.8393, 0.6377, 0.5545], ["N", 0.1293, 0.0955, 0.8494], ["O", 0.197, 0.7936, 0.6072], ["Ga", 0.1613, 0.6083, 0.8828], ["Ba", 0.6737, 0.2794, 0.6395], ["Ga", 0.9852, 0.4982, 0.7577], ["O", 0.49, 0.166, 0.728], ["O", 0.0472, 0.4694, 0.9065], ["Ba", 0.2912, 0.0006, 0.7608], ["N", 0.1684, 0.4991, 0.5374], ["O", 0.3104, 0.1449, 0.5494], ["Ba", 0.3063, 0.5258, 0.6994], ["O", 0.4612, 0.476, 0.5491], ["O", 0.9993, 0.0387, 0.5511], ["Ba", 0.4114, 0.3621, 0.8047], ["O", 0.6985, 0.0797, 0.7115], ["Ba", 0.3844, 0.6904, 0.7569], ["Ga", 0.3244, 0.1458, 0.8511], ["O", 0.3133, 0.9644, 0.84], ["O", 0.1612, 0.3109, 0.9678], ["O", 0.0537, 0.5643, 0.8526], ["Ba", 0.0279, 0.2302, 0.8817], ["Ga", 0.5042, 0.0371, 0.7051], ["Ba", 0.8822, 0.7432, 0.7664], ["Ba", 0.1035, 0.7455, 0.713], ["O", 0.0896, 0.4442, 0.7339], ["O", 0.7586, 0.3038, 0.5973], ["Ba", 0.3588, 0.4179, 0.639], ["Ga", 0.8748, 0.7032, 0.6671], ["Ba", 0.2825, 0.0179, 0.6357], ["O", 0.7886, 0.0623, 0.9091], ["O", 0.8546, 0.5131, 0.7349], ["O", 0.0653, 0.8344, 0.6674], ["Ba", 0.7615, 0.3263, 0.8296], ["Ba", 0.0114, 0.1734, 0.7594], ["O", 0.5067, 0.5097, 0.9682], ["Ba", 0.0596, 0.8704, 0.5757], ["Ba", 0.6754, 0.1632, 0.7618], ["O", 0.7361, 0.7416, 0.6742], ["Ba", 0.6495, 0.8478, 0.8088], ["O", 0.1118, 0.7046, 0.7641], ["Ga", 0.0121, 0.2375, 0.6372], ["O", 0.0051, 0.4969, 0.967], ["O", 0.8579, 0.2334, 0.547], ["Ba", 0.5664, 0.278, 0.5688], ["O", 0.028, 0.9357, 0.7319], ["O", 0.3796, 0.7102, 0.9691], ["Ba", 0.8133, 0.2944, 0.933], ["O", 0.1885, 0.8015, 0.547], ["Ba", 0.8814, 0.3329, 0.6983], ["O", 0.3677, 0.1735, 0.9699], ["O", 0.8156, 0.1325, 0.637], ["Ba", 0.7345, 0.9036, 0.9456], ["Ba", 0.6, 0.875, 0.6517], ["O", 0.353, 0.6478, 0.8813], ["O", 0.1665, 0.1267, 0.7891], ["O", 0.0714, 0.3303, 0.6694], ["Ga", 0.6572, 0.4974, 0.9537], ["O", 0.7913, 0.1309, 0.9693], ["Ba", 0.0326, 0.7965, 0.8583], ["O", 0.9186, 0.8471, 0.8132], ["O", 0.3783, 0.8572, 0.7202], ["O", 0.8462, 0.5204, 0.6679], ["O", 0.9708, 0.9825, 0.9687], ["O", 0.4245, 0.8891, 0.7909], ["Ba", 0.1887, 0.1072, 0.9397], ["O", 0.1043, 0.3843, 0.6119], ["Ba", 0.6423, 0.6469, 0.5814], ["Ba", 0.0176, 0.6839, 0.9354], ["O", 0.4199, 0.5979, 0.8009], ["O", 0.5381, 0.6096, 0.7314], ["O", 0.8162, 0.6624, 0.9689], ["Ga", 0.0702, 0.029, 0.8172], ["O", 0.2476, 0.3026, 0.9063], ["Ba", 0.4702, 0.9212, 0.8786], ["O", 0.6547, 0.83, 0.5509], ["O", 0.6202, 0.0414, 0.8354], ["O", 0.3615, 0.3325, 0.6829], ["N", 0.9193, 0.3894, 0.7876], ["Ba", 0.1208, 0.1121, 0.6849], ["O", 0.1691, 0.8502, 0.9682], ["O", 0.3522, 0.6459, 0.6584], ["O", 0.4448, 0.2781, 0.6095], ["Ba", 0.9751, 0.4813, 0.5767], ["Ba", 0.4828, 0.4686, 0.8875], ["Ba", 0.5928, 0.4285, 0.71], ["O", 0.1196, 0.1415, 0.6347], ["Ba", 0.3818, 0.7849, 0.5758], ["O", 0.585, 0.8201, 0.6058], ["Ba", 0.7302, 0.8609, 0.7188], ["Ba", 0.1255, 0.6026, 0.6416], ["Ga", 0.4655, 0.024, 0.8161], ["Ba", 0.261, 0.5091, 0.9373], ["Ba", 0.1879, 0.6221, 0.8106]]}, "definitions": "The barrier for holes is the channel's valence edge less the insulator's, and that for electrons is the insulator's conduction edge less the channel's. By our own rule, the glass's valence edge passes over one filled level for every 20 anions, which in oxides usually puts it 0.2 to 0.7 eV under the highest, and with nitrogen can put it further. Its conduction edge passes over up to as many empty levels that are spread over fewer than ten atoms.", "run_times": ["r²SCAN and HSE06 on the channel's crystal (8 atoms): 8 s on 16 vCPUs (Intel Xeon).", "melt, quench and vibrations of the glass with PET-MAD, 6 runs (94 atoms): 1,491 to 1,587 s each on 4 vCPUs (AMD EPYC).", "r²SCAN relaxation of the glass in the DFT code, 6 runs (94 atoms): 520 to 1,796 s each on 16 vCPUs (Intel Xeon).", "levels of the glass in the DFT code, once with HSE06 and twice with dielectric-dependent PBE0, 6 runs (94 atoms): 467 to 1,024 s each on 16 vCPUs (Intel Xeon).", "melt and quench of the insulator on the channel with PET-MAD, 10 runs (272 atoms): 1,124 to 1,626 s each on 16 vCPUs (AMD EPYC).", "r²SCAN relaxation of the stack in the DFT code, 10 runs (368 atoms): 373 to 960 s each on 16 vCPUs (Intel Xeon)."]}